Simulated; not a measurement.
{"formula": "SrCaGa2Si2", "space_group": "P6_3/mmc", "property": "relaxed structure and formation energy", "method": {"name": "r²SCAN", "program": "dft", "known_error": "On alloys and other crystals with few anions or none in our tests, it missed measured formation enthalpies by 0.05 eV per atom and volumes by 1.5% on average. Its competing phases and elements may have used any of our builds. Put on one zero, their energies agreed within 0.13 meV per atom in nine of ten, but about one magnetic run in fifty ended in another state."}, "notes": ["A learned potential took the relaxation's first steps, and DFT finished it. No distortion of lower symmetry was looked for, except any that an order of spins or orbitals brings, so the crystal may be unstable against one.", "The hull is built from a list of measured and predicted phases of these elements, in the same method. Most of those were relaxed by a learned potential and then loosely by DFT, which in a few left the potential's cell as it was.", "The states at the Fermi level are averaged over about 0.1 eV.", "The formation energy is relative to fcc Sr (ferromagnetic in r²SCAN, unlike the real metal; the moments lower that metal by about 8 meV per Sr atom), fcc Ca, α-Ga and diamond Si."], "structure": {"cell": {"a": 4.15, "c": 18.243}, "sites": [["Sr", "2a", 0, 0, 0], ["Ca", "2b", 0, 0, 0.25], ["Ga", "4f", "1/3", "2/3", 0.1468], ["Si", "4f", "1/3", "2/3", 0.6207]], "relaxed_in": "r²SCAN", "before_relaxation": {"source": "a calculated one from the Open Quantum Materials Database", "space_group": "P6_3/mmc", "cell": {"a": 4.172, "c": 18.157}, "sites": [["Sr", "2a", 0, 0, 0], ["Ca", "2b", 0, 0, 0.25], ["Ga", "4f", "1/3", "2/3", 0.1401], ["Si", "4f", "1/3", "2/3", 0.623]]}}, "values": {"formation_energy_eV_per_atom": -0.545, "energy_above_hull_meV_per_atom": 0, "cohesive_energy_eV_per_atom": 3.69, "band_gap_eV": 0.0, "states_at_fermi_level_per_eV_per_atom": 0.41, "unenhanced_sommerfeld_coefficient_mJ_per_K2_per_mol_of_atoms": 0.98, "density_g_per_cm3": 3.95, "volume_Å3_per_atom": 22.67, "magnetic_order": "none", "dimensions_of_bonding": 3, "is_polar": false, "nearest_neighbours_Å": {"Ga–Si": 2.44, "Ca–Ga": 3.05, "Sr–Si": 3.25}, "neighbours": {"Sr": "6 Si at 3.25 Å and 6 Ga at 3.59 Å", "Ca": "6 Ga at 3.05 Å and 6 Si at 3.36 Å", "Ga": "3 Si at 2.44 Å, 3 Ca at 3.05 Å and 3 Sr at 3.59 Å", "Si": "3 Ga at 2.44 Å, 3 Sr at 3.25 Å and 3 Ca at 3.36 Å"}, "shortest_distances_of_other_pairs_Å": {"Ga–Ga": 3.77}, "lowest_mixture_of_other_formulas": [{"formula": "Sr2Ga3Si", "space_group": "Fmmm", "share_of_atoms": 0.5, "formation_energy_eV_per_atom": -0.607, "structure_is_from": "OQMD"}, {"formula": "CaSi2", "space_group": "R-3m", "share_of_atoms": 0.25, "formation_energy_eV_per_atom": -0.431, "structure_is_from": "the Materials Project"}, {"formula": "CaGaSi", "space_group": "P6_3/mmc", "share_of_atoms": 0.25, "formation_energy_eV_per_atom": -0.535, "structure_is_by_analogy": true}], "energy_above_that_mixture_meV_per_atom": 0}, "notes_on_the_results": {"notes": ["Another structure of this formula, one from OQMD in space group P6_3/mmc too but with its atoms arranged differently, lies 7 meV per atom above the crystal.", "No moments survive from a start with parallel spins."]}, "run_times": {"relaxation_and_ground_state": ["The learned potential PET-MAD, first guess at the structure, which DFT may not use (12 atoms): 13 s on 4 vCPUs (AMD EPYC).", "r²SCAN single point, 4 runs (12 atoms): from 8 s (162 k-points, light settings) to 17 s (72 k-points, spin-polarised) on 4 vCPUs (AMD EPYC), summing to 53 s.", "r²SCAN relaxation (12 atoms, 162 k-points, 5 steps): 9 s on 16 vCPUs (AMD EPYC).", "r²SCAN single point with band energies (12 atoms, 300 k-points, bands at 96 k-points): 12 s on 16 vCPUs (AMD EPYC).", "Together these used 10 vCPU-minutes."]}}